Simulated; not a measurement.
{"formula": "ThCuPO", "space_group": "P4/nmm", "property": "optical response and colour of a metal", "method": {"name": "r²SCAN", "program": "dft", "known_error": "In our tests on 21 metals, its reflectance near 633 nm missed the measured one by 4 percentage points in the median, but by 19 to 28 in copper, TiN and AuAl₂, and in an earlier test by 38 in VN."}, "notes": ["The spectrum is that of independent particles, without local fields or spin–orbit coupling. The free electrons' damping isn't calculated, but taken as 0.1 eV. The transitions between bands are smeared by 0.1 eV, and their lifetimes, which would smooth peaks and dips, are left out.", "A reflectance is a flat surface's at normal incidence, and the colour is that of its mirror reflection in daylight. They and ε are means over polarisations. The film is free-standing and has that mean ε, and the sunlight is AM1.5G. The sphere is far smaller than the wavelength, and a value for a range is a mean over photon energy.", "r²SCAN puts the filled d bands of Cu too high, so any transitions from them begin too low, in a true metal by some tenths of an eV.", "The remaining notes are on the crystal's structure and ground state.", "r²SCAN puts Cu's and Ag's filled d levels too high, so such a compound's gap is typically 0.6 to 1.1 eV too narrow, and can close."], "caution": "Some of these results are doubtful; see the notes after them.", "values": {"unscreened_plasma_energy_of_free_electrons_eV": null, "polarisation_of_plasmon_and_onset": "none, as they are those of the mean ε", "lowest_plasmon_eV": null, "interband_onset_eV": null, "reflectance_percent": {"450 nm": 43, "550 nm": 41, "633 nm": 43, "650 nm": 42}, "permittivity_at_633_nm": {"ε1": 20, "ε2": 9.0}, "interband_ε2": {"0.5 eV": 6.2, "0.75 eV": 4.5, "1 eV": 3.5, "1.25 eV": 2.9, "1.5 eV": 2.5, "2 eV": 10, "3 eV": 18, "5 eV": 5.8}, "colour_CIELAB": {"L*": 71, "a*": 0, "b*": -2, "C*": 2}, "sunlight_absorbed_by_an_opaque_piece_percent": 62, "daylight_through_a_10_nm_film_percent": 30, "width_of_hyperbolic_range_eV": 0.0, "absorption_of_a_small_sphere_in_water_um2_per_um3": {"400 to 700 nm": 7.8, "700 to 1350 nm": 1.4}, "mean_interband_ε2_from_800_to_2500_nm": 3.7}, "structure": {"origin_choice": 2, "cell": {"a": 3.893, "c": 8.303}, "sites": [["Th", "2c", 0.25, 0.25, 0.3335], ["Cu", "2a", 0.75, 0.25, 0], ["P", "2c", 0.25, 0.25, 0.8319], ["O", "2b", 0.75, 0.25, 0.5]], "relaxed_in": "r²SCAN", "starting_structure": "a calculated one from the Materials Project"}, "ground_state": {"method": "r²SCAN", "program": "dft", "energy_above_hull_meV_per_atom": 0, "magnetic_order": "none"}, "notes_on_the_results": {"notes": ["In this method it is a semimetal, whose few free carriers depend on how the Fermi level is smeared. Their plasma energy comes out about 0.8 eV (0.9 across c and 0.4 along c), which is too rough to count as a value, and the plasmon gets none either.", "Up to 8 eV, the mean ε₂ of the transitions between bands has local peaks of 18 at 3.0 eV and 9.5 at 6.6 eV. It is already over 1 at 0.3 eV, the lowest energy that is looked at, so no onset is given.", "Between 0.5 and 5 eV, a small sphere of it in water absorbs with its most prominent peak at 3.84 eV, where its cross-section for each volume is 45 μm² per μm³ and ε is −0.13 + 6.3i for the polarisation that absorbs most. The sphere's plasmon needs ε₁ near −3.5 and a small ε₂.", "From 3.17 eV to 3.85 eV, ε₁ is negative for one polarisation and positive for another, and that is the widest of several such stretches. But to count as hyperbolic it has to be larger in size than ε₂ in both, and no such range is 0.05 eV wide. Within that stretch it comes nearest at 3.56 eV, where ε is −1.7 + 10i across c and 3.1 + 9.0i along c."]}, "run_times": {"this_property": ["r²SCAN single point with independent-particle optics (8 atoms, 486 k-points, 63 empty bands): 7.5 min on 4 vCPUs (AMD EPYC)."]}}